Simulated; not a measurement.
{"formula": "Sc5GaS4", "space_group": "I4/m", "property": "optical response and colour of a metal", "method": {"name": "r²SCAN", "program": "dft", "known_error": "In our tests on 21 metals, its reflectance near 633 nm missed the measured one by 4 percentage points in the median, but by 19 to 28 in copper, TiN and AuAl₂, and in an earlier test by 38 in VN."}, "notes": ["The spectrum is that of independent particles, without local fields or spin–orbit coupling. The free electrons' damping isn't calculated, but taken as 0.1 eV. The transitions between bands are smeared by 0.1 eV, and their lifetimes, which would smooth peaks and dips, are left out.", "A reflectance is a flat surface's at normal incidence, and the colour is that of its mirror reflection in daylight. They and ε are means over polarisations. The film is free-standing and has that mean ε, and the sunlight is AM1.5G. The sphere is far smaller than the wavelength, and a value for a range is a mean over photon energy.", "The lowest plasmon is taken as the first energy at which ε₁ rises through zero with an ε₂ under 2, or under 5 if that zero is sharp. The strongest peak of energy loss can lie far higher. Over 8 eV ε₁ often grazes zero, so the plasmon can be many eV wide, and another zero could have counted. Its energy hasn't been tested against measurement."], "values": {"unscreened_plasma_energy_of_free_electrons_eV": 3.84, "least_unscreened_plasma_energy_over_polarisations_eV": 3.62, "polarisation_of_plasmon_and_onset": "along c", "lowest_plasmon_eV": 18.8, "interband_onset_eV": null, "reflectance_percent": {"450 nm": 38, "550 nm": 45, "633 nm": 46, "650 nm": 46}, "permittivity_at_633_nm": {"ε1": -0.01, "ε2": 13}, "interband_ε2": {"0.5 eV": 30, "0.75 eV": 18, "1 eV": 10, "1.25 eV": 12, "1.5 eV": 15, "2 eV": 12, "3 eV": 6.8, "5 eV": 5.2}, "plasmonic_quality_−ε1/ε2_at_633_nm": 0.0, "colour_CIELAB": {"L*": 73, "a*": -1, "b*": 7, "C*": 7}, "sunlight_absorbed_by_an_opaque_piece_percent": 51, "daylight_through_a_10_nm_film_percent": 39, "width_of_hyperbolic_range_eV": 0.0, "absorption_of_a_small_sphere_in_water_um2_per_um3": {"400 to 700 nm": 25, "700 to 1350 nm": 9.5}, "mean_interband_ε2_from_800_to_2500_nm": 16}, "structure": {"cell": {"a": 8.346, "c": 5.277}, "sites": [["Sc", "2a", 0, 0, 0], ["Sc", "8h", 0.2001, 0.4009, 0], ["Ga", "2b", 0, 0, 0.5], ["S", "8h", 0.1, 0.6981, 0]], "relaxed_in": "r²SCAN", "starting_structure": "a calculated one from the Alexandria database"}, "ground_state": {"method": "r²SCAN", "program": "dft", "energy_above_hull_meV_per_atom": 17, "magnetic_order": "none"}, "notes_on_the_results": {"notes": ["The free electrons' plasma energy is 3.84 eV (3.6 across c and 4.2 along c). The plasmon is given for light polarised along c, where the crystal conducts best. That polarisation's ε₁ first rises through zero at 1.13 eV, but with an ε₂ of 10 that is too damped to count as a plasmon. The lowest zero that is sharp, or has little loss, is the plasmon at 18.80 eV.", "Up to 8 eV, the mean ε₂ of the transitions between bands has local peaks of 15 at 1.5 eV and 7.1 at 5.8 eV. For light polarised along c, the ε₂ of the transitions between bands is already over 1 at 0.3 eV, the lowest energy that is looked at, so no onset is given. A clear window, in which it stays under 1 just above the plasmon, is looked for only where the plasmon lies under 5 eV.", "At 633 nm, by axis, ε is −0.41 + 13i across c and 0.79 + 12i along c. Depending on the polarisation, it reflects 47% across c and 44% along c, a contrast of 3 points.", "Between 0.5 and 5 eV, a small sphere of it in water absorbs with its most prominent peak at 3.88 eV, where its cross-section for each volume is 53 μm² per μm³ and ε is 0.28 + 3.8i. The sphere's plasmon needs ε₁ near −3.5 and a small ε₂.", "From 2.40 eV to 3.13 eV, ε₁ is negative for one polarisation and positive for another, and that is the widest of several such stretches. But to count as hyperbolic it has to be larger in size than ε₂ in both, and no such range is 0.05 eV wide. Within that stretch it comes nearest at 2.67 eV, where ε is −0.59 + 8.1i across c and 0.57 + 7.4i along c."]}, "run_times": {"this_property": ["r²SCAN single point with independent-particle optics (10 atoms, 320 k-points, 80-point k-mesh for the optics, 128 bands, k·p interpolation between the k-points): 56 s on 4 vCPUs (AMD EPYC)."]}}